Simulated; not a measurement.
{"formula": "ZrNI", "space_group": "R-3m", "property": "Seebeck coefficient against doping and temperature", "of": {"carriers": "holes"}, "method": {"name": "Boltzmann equation at a constant relaxation time, on HSE06's bands with spin–orbit coupling, as our own script fitted them to its levels and r²SCAN's", "program": "The DFT code and BoltzTraP2 26.3.1", "known_error": "In our tests on 16 doped crystals with gaps under 1 eV in r²SCAN, it missed 66 measured coefficients by 20 μV/K in the median, and nine in ten by under 70. Our checks add no k-points between the lines that a note describes, so a value can occasionally be off by several times what they show, above all where many bands cross near an edge, as in a supercell."}, "notes": ["Each mass is that of one parabolic band with as many holes and the same conductivity or Seebeck coefficient. Those are of the holes alone, and count the undoped crystal's own among them.", "While one sign of carrier conducts, the coefficient depends on how the relaxation time changes with energy, and not on its length. The second set of values has scattering in proportion to the density of states, which in doped crystals missed measurements by more, nearly always falling short, and sometimes had the wrong sign.", "The highest power factor is sought among the dopings of 10¹⁷ to 10²¹ per cm³ that give the coefficient the carriers' own sign, and leave the Fermi level within 0.5 eV of the gap.", "Doping only moves the Fermi level in the static crystal's bands, which is crude at 10²¹ per cm³. Phonon drag and polarons are left out, and whether the crystal can be so doped or so heated isn't calculated.", "The remaining notes are on the crystal's structure and ground state.", "A real form can lie above another if it is made at high pressure or temperature. DFT can also misrank two forms, as r²SCAN puts rutile above anatase, and hcp Co above bcc.", "With spin–orbit coupling a gap in r²SCAN+rVV10 is usually too narrow, so it needn't be nearer the real one than the gap without."], "caution": "Some of these results are doubtful; see the notes after them.", "values": {"net_doping_per_cm3": [1e+18, 1e+19, 1e+20, 1e+21], "seebeck_coefficient_microvolt_per_K": {"300 K": [433, 240, 84, 20], "600 K": [526, 329, 150, 43], "900 K": [554, 386, 199, 65]}, "seebeck_coefficient_with_scattering_by_density_of_states_microvolt_per_K": {"300 K": [382, 192, 55, 8], "600 K": [471, 276, 101, 15], "900 K": [511, 326, 141, 23]}, "seebeck_coefficient_by_axis_microvolt_per_K": {"a": {"300 K": [434, 242, 86, 21], "600 K": [528, 332, 152, 43], "900 K": [555, 388, 201, 65]}, "c": {"300 K": [417, 223, 53, 6], "600 K": [491, 294, 111, 29], "900 K": [533, 342, 156, 60]}}, "conductivity_over_relaxation_time_1e18_per_ohm_m_s": {"300 K": [0.056, 0.55, 5.0, 34], "600 K": [0.051, 0.51, 4.7, 34], "900 K": [0.049, 0.46, 4.4, 32]}, "conductivity_over_relaxation_time_by_axis_1e18_per_ohm_m_s": {"a": {"300 K": [0.077, 0.77, 7.1, 50], "600 K": [0.072, 0.71, 6.7, 49], "900 K": [0.069, 0.66, 6.3, 47]}, "c": {"300 K": [0.013, 0.12, 0.87, 2.3], "600 K": [0.0095, 0.093, 0.72, 2.3], "900 K": [0.0075, 0.071, 0.59, 2.4]}}, "undoped_seebeck_coefficient_microvolt_per_K": {"600 K": 136, "900 K": 62}, "undoped_seebeck_coefficient_with_scattering_by_density_of_states_microvolt_per_K": {"600 K": 644, "900 K": 367}, "undoped_seebeck_coefficient_by_axis_microvolt_per_K": {"a": {"600 K": 109, "900 K": 46}, "c": {"600 K": 791, "900 K": 532}}, "undoped_conductivity_over_relaxation_time_1e18_per_ohm_m_s": {"600 K": 0.00025, "900 K": 0.013}, "undoped_conductivity_over_relaxation_time_by_axis_1e18_per_ohm_m_s": {"a": {"600 K": 0.00036, "900 K": 0.019}, "c": {"600 K": 3e-05, "900 K": 0.0013}}, "undoped_carriers_of_each_sign_per_cm3": {"600 K": 2900000000000000.0, "900 K": 1.6e+17}, "fermi_level_below_the_valence_band_top_eV": {"300 K": [-0.06, 0.0, 0.11, 0.44], "600 K": [-0.19, -0.06, 0.09, 0.44], "900 K": [-0.33, -0.15, 0.05, 0.42]}, "conductivity_mass_in_electron_masses": {"300 K": [0.51, 0.51, 0.56, 0.82], "600 K": [0.55, 0.56, 0.59, 0.84], "900 K": [0.6, 0.61, 0.64, 0.87]}, "seebeck_mass_in_electron_masses": {"300 K": [0.62, 0.63, 0.64, 0.68], "600 K": [0.64, 0.64, 0.66, 0.71], "900 K": [0.67, 0.67, 0.68, 0.74]}, "highest_power_factor_over_relaxation_time_1e10_W_per_m_K2_s": {"300 K": 4.1, "600 K": 11, "900 K": 19}, "doping_at_that_power_factor_per_cm3": {"300 K": 4e+19, "600 K": 1e+20, "900 K": 3e+20}, "seebeck_coefficient_at_that_power_factor_microvolt_per_K": {"300 K": 136, "600 K": 138, "900 K": 137}, "gap_of_these_bands_eV": 1.07}, "structure": {"cell": {"a": 3.724, "c": 31.555}, "sites": [["Zr", "6c", 0, 0, 0.207], ["N", "6c", 0, 0, 0.1392], ["I", "6c", 0, 0, 0.3899]], "relaxed_in": "r²SCAN+rVV10", "starting_structure": "a calculated one from the Materials Project"}, "ground_state": {"method": "r²SCAN+rVV10", "program": "dft", "energy_above_hull_meV_per_atom": 13, "magnetic_order": "none"}, "notes_on_the_results": {"notes": ["The bands are r²SCAN's, corrected by a fit to HSE06's own levels at 49 k-points. Near the edges the fit misses a point that is left out of it by about 1 meV, on average.", "The bands have a gap of 1.07 eV, against a gap of 0.62 eV in r²SCAN with spin–orbit coupling.", "Within 0.3 eV of their top, the valence bands have maxima at the zone-boundary point k = (0, 0, 1.5) (one valley) and at Γ (one valley, 0.19 eV lower). Here k is in the reciprocal axes of the conventional cell. Valleys with a barrier of under 15 meV between them count as one. Where two bands cross, the interpolation can make the crossing look like a valley.", "The sums count the calculated bands' states within 1.2 eV of the band edges, with BoltzTraP2's limit on the Fermi function's argument (fd._FD_XMAX) set to 60. For the second set, our script finds the mean squared velocity at each energy in bins of 0.005 meV, on up to eight randomly shifted k-meshes.", "BoltzTraP2 interpolated the bands from 317 k-points that symmetry leaves distinct, and misses further points near the edges by about 1 meV. The crystal's lattice planes lie up to 10.5 Å apart, so each k-point near a band edge was put on a line of 12 across the zone, at right angles to those planes. As a check, the sums were repeated with lines of half as many, and with a Fourier series that is smoother from one line to the next, each time with other random shifts. That changes the given tables of Seebeck coefficients and conductivities by 1% or less, with a coefficient's size taken as at least 86 μV/K and at most 500.", "The undoped crystal's own electrons and holes change the coefficient by 10 μV/K or more up to 10¹⁸ per cm³ at 900 K, and the second set's often at heavier doping and lower temperature too. Those values hang on the gap, and on giving electrons and holes the same relaxation time.", "The undoped values hang on the gap, and the coefficient above all on the assumption that electrons and holes have the same relaxation time. At 600 K they hold only for a perfect crystal, since a real one's defects can outnumber so few carriers. At 300 K so few carriers cross the gap that they aren't given.", "The values without an axis are for grains of all orientations side by side. It can conduct under 5% as well along c as it does at best, so the coefficient there is of little use, and a few carriers of the other sign can set it.", "The remaining notes are on the crystal's structure and ground state.", "The crystal lies 13 meV per atom above another structure of this formula, one from the Materials Project in space group Pmmn.", "At its size, the gap in r²SCAN+rVV10 is typically 20 to 40% too narrow, by our tests, and can be under half the real one."]}, "run_times": {"this_property": ["r²SCAN single point, 2 runs (6 atoms): 5 s (100 k-points) and 8 s (432 k-points) on 4 vCPUs (AMD EPYC).", "r²SCAN single point with band energies, 2 runs (6 atoms, 100 k-points): 6 s (bands at 20 k-points) and 7 s (bands at 61 k-points) on 4 vCPUs (AMD EPYC).", "r²SCAN+SOC single point with band energies, 3 runs (6 atoms, 100 k-points): from 9 s (bands at 49 k-points) to 15 s (bands at 46 k-points) on 16 vCPUs (Intel Xeon), summing to 38 s.", "r²SCAN+SOC single point with band energies, 2 runs (6 atoms, 100 k-points): 16 s (bands at 8 k-points) and 20 s (bands at 13 k-points) on 4 vCPUs (Intel Xeon).", "Gaussian-process model of a hybrid's correction to the bands, 3 runs: 1 s each on 4 vCPUs (AMD EPYC), summing to 3 s.", "HSE06+SOC single point with band energies, 2 runs (6 atoms, 49 k-points, light settings): 71 s (bands at 18 k-points) and 76 s (bands at 23 k-points) on 16 vCPUs (Intel Xeon).", "r²SCAN+SOC single point with band energies (6 atoms, 100 k-points, bands at 157 k-points): 38 s on 16 vCPUs (Intel Xeon).", "BoltzTraP2, band interpolation and Boltzmann transport, 3 runs (6 atoms, 5 bands): from 7 s to 8 s (both of those: 317 irreducible k-points) on 4 vCPUs (Intel Xeon), summing to 22 s.", "BoltzTraP2, band interpolation and search for valleys (6 atoms, 5 bands, 166 irreducible k-points): 3 s on 4 vCPUs (Intel Xeon).", "Together these used 65 vCPU-minutes."]}}